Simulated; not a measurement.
{"formula": "Sc5GaSi2", "space_group": "I4/mcm", "property": "relaxed structure and formation energy", "method": {"name": "r²SCAN", "program": "dft", "known_error": "On alloys and other crystals with few anions or none in our tests, it missed measured formation enthalpies by 0.05 eV per atom and volumes by 1.5% on average. Its competing phases and elements may have used any of our builds. Put on one zero, their energies agreed within 0.13 meV per atom in nine of ten, but about one magnetic run in fifty ended in another state."}, "notes": ["A learned potential took the relaxation's first steps, and DFT finished it. No distortion of lower symmetry was looked for, except any that an order of spins or orbitals brings, so the crystal may be unstable against one.", "The hull is built from a list of measured and predicted phases of these elements, in the same method. Most of those were relaxed by a learned potential and then loosely by DFT, which in a few left the potential's cell as it was.", "In our tests the cohesive energies of 22 transition metals missed by 0.4 eV per atom on average, and a compound carries its elements' errors in proportion.", "The states at the Fermi level are averaged over about 0.1 eV.", "A label such as Sc1 counts that element's sites, in the structure's order.", "The formation energy is relative to hcp Sc (ferromagnetic in r²SCAN, unlike the real metal; the moments lower that metal by about 40 meV per Sc atom), α-Ga and diamond Si.", "Our list of phases has no other structure of this formula, so none was compared."], "caution": "Some of these results are doubtful; see the notes after them.", "structure": {"cell": {"a": 7.091, "c": 12.735}, "sites": [["Sc", "4c", 0, 0, 0], ["Sc", "16l", 0.1685, 0.6685, 0.1437], ["Ga", "4a", 0, 0, 0.25], ["Si", "8h", 0.3727, 0.8727, 0]], "relaxed_in": "r²SCAN", "before_relaxation": {"source": "a calculated one from the Alexandria database", "space_group": "I4/mcm", "cell": {"a": 7.095, "c": 12.772}, "sites": [["Sc", "4c", 0, 0, 0], ["Sc", "16l", 0.169, 0.669, 0.1434], ["Ga", "4a", 0, 0, 0.25], ["Si", "8h", 0.3726, 0.8726, 0]]}}, "values": {"formation_energy_eV_per_atom": -0.712, "energy_above_hull_meV_per_atom": 29, "cohesive_energy_eV_per_atom": 4.75, "band_gap_eV": 0.0, "states_at_fermi_level_per_eV_per_atom": 0.57, "unenhanced_sommerfeld_coefficient_mJ_per_K2_per_mol_of_atoms": 1.34, "density_g_per_cm3": 3.64, "volume_Å3_per_atom": 20.01, "magnetic_order": "ferromagnetic", "kind_of_order_is_decided_in_this_method": false, "net_moment_μB_per_formula_unit": 0.34, "dimensions_of_bonding": 3, "is_polar": false, "nearest_neighbours_Å": {"Si–Si": 2.55, "Sc–Si": 2.75, "Sc–Ga": 2.96}, "neighbours": {"Sc1": "4 Si at 2.79 Å, 2 Ga at 3.18 Å and 8 Sc at 3.21 Å", "Sc2": "3 Si (1 at 2.75 and 2 at 2.80 Å), 2 Ga at 2.96 Å and 11 Sc at 3.16 to 3.73 Å", "Ga": "10 Sc (8 at 2.96 and 2 at 3.18 Å)", "Si": "1 Si at 2.55 Å and 8 Sc (2 at 2.75, 2 at 2.79 and 4 at 2.80 Å)"}, "lowest_mixture_of_other_formulas": [{"formula": "Sc5Si3", "space_group": "P6_3/mcm", "share_of_atoms": 0.667, "formation_energy_eV_per_atom": -0.81, "structure_is_from": "the Materials Project"}, {"formula": "Sc3Ga2", "space_group": "I4/mcm", "share_of_atoms": 0.208, "formation_energy_eV_per_atom": -0.643, "structure_is_from": "the Materials Project"}, {"formula": "Sc2Ga", "space_group": "P6_3/mmc", "share_of_atoms": 0.125, "formation_energy_eV_per_atom": -0.543, "structure_is_by_analogy": true}], "energy_above_that_mixture_meV_per_atom": 29}, "notes_on_the_results": {"notes": ["The relaxed crystal is itself among the listed phases, one from Alexandria.", "The magnetic order is undecided, since a rougher run with opposed spins, which are slight within the atomic spheres, ended near or below parallel spins and wasn't followed up. DFT often gives a metal weak moments that the real one lacks, so this one's may not be real."]}, "run_times": {"relaxation_and_ground_state": ["The learned potential PET-MAD, first guess at the structure, which DFT may not use (16 atoms): 12 s on 4 vCPUs (AMD EPYC).", "r²SCAN single point, 3 runs (16 atoms): from 17 s (147 k-points, light settings) to 41 s (128 k-points, spin-polarised, light settings) on 4 vCPUs, summing to 87 s.", "r²SCAN single point, 8 runs (spin-polarised): from 9 s to 28 s (both of those: 16 atoms, 147 k-points, light settings) on 16 vCPUs (AMD EPYC), summing to 2.6 min.", "r²SCAN relaxation (16 atoms, 147 k-points, spin-polarised, 5 steps): 23 s on 16 vCPUs (AMD EPYC).", "r²SCAN single point with band energies (16 atoms, 288 k-points, bands at 90 k-points, spin-polarised): 43 s on 16 vCPUs (AMD EPYC).", "Together these used 66 vCPU-minutes."]}}